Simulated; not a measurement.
{"formula": "MgTi4O8", "space_group": "F-43m", "property": "band gap", "method": {"name": "HSE06, without phonons or spin–orbit coupling", "program": "dft", "known_error": "In our tests on seven magnetic oxides of Ti or V, HSE06's gap was 0.9 to 2.2 eV wider than the measured one."}, "notes": ["Whether the gap is direct is judged in the zone of the magnetic cell, which is twice as large as the crystal's primitive cell and folds its bands.", "HSE06 can hold up moments and open a false gap in a compound that is really a metal, as many with one d electron or a mixed valence are.", "The remaining notes are on the crystal's structure and ground state.", "r²SCAN+U can choose the wrong magnetic order, or give one to a crystal that really has none.", "A U can give moments to a compound with one d electron that really has none, as it does the metal SrVO₃, and VO₂, whose ions really pair."], "caution": "The crystal's structure or ground state is in some doubt; see the notes after the results.", "structure": {"cell": {"a": 8.482}, "sites": [["Mg", "4a", 0, 0, 0], ["Ti", "16e", 0.3782, 0.3782, 0.3782], ["O", "16e", 0.1364, 0.1364, 0.1364], ["O", "16e", 0.6094, 0.6094, 0.6094]], "relaxed_in": "r²SCAN+U (U = 1.4 eV on Ti)", "starting_structure": "a calculated one from the Materials Project"}, "values": {"band_gap_eV": 1.13, "gap_type": "indirect", "least_direct_gap_eV": 1.4, "sizes_of_the_largest_moments_within_atomic_spheres_μB": {"Ti": 0.57}}, "ground_state": {"method": "r²SCAN+U", "program": "dft", "energy_above_hull_meV_per_atom": 80, "band_gap_eV": 0.54, "magnetic_order": "antiferromagnetic"}, "notes_on_the_results": {"notes": ["The remaining notes are on the crystal's structure and ground state.", "In its magnetic order, a distortion strains the crystal by up to 0.8% and shifts atoms by up to 0.09 Å, which is averaged out in the structure that is given."]}, "run_times": {"this_property": ["HSE06 single point with band energies (26 atoms, 24 k-points, bands at 5 k-points, spin-polarised): 2.5 min on 16 vCPUs (AMD EPYC)."]}}